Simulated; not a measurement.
{"material": "A free film of layered hexagonal (P6₃/mmc) ZnO with (0001) faces, 10 layers of cations thick, at its crystal's own lattice, bare", "series": ["A free film of layered hexagonal (P6₃/mmc) ZnO with (0001) faces, at its crystal's own lattice, bare. What changes is the thickness.", "A free film of a compound in the phase layered hexagonal (P6₃/mmc) with (0001) faces, 10 layers of cations thick, at its crystal's own lattice, bare. What changes is the compound."], "method": "Plane-wave PAW DFT in VASP 6.6.1, with static nuclei and a 600 eV cutoff, on a neutral periodic film of Zn10O10 with 14 Å of vacuum and a dipole correction. It was cut from the crystal's r²SCAN+rVV10 structure (indexed on a cell of 3.418, 3.418 and 4.447 Å at 90.0°, 90.0° and 120.0°), with a face of 3.418 × 3.418 Å at 60.0°. Energies are on a 3×6 k-mesh that is shifted off Γ. Levels are on a 6×6 one with Γ, which can miss a band's edge, and so are HSE06's energies, as differences from r²SCAN+rVV10's. One-shot HSE06 is HSE06's energy and levels on r²SCAN+rVV10's orbitals, without self-consistency. There is no vibrational energy, substrate or electrode. The learned potential PET-MAD, with an electrostatic term of ours, relaxed 119 arrangements of a face on 1 cut between the layers of cations, with the inside held, and then 10 whole films. With its steps, r²SCAN+rVV10 relaxed 1 structure. No larger cell was searched, and no other phase unless the film fell into it. Every atom was free, with no symmetry. The other functionals' values are single points on that structure and on its crystal's. By our own marks, a film keeps its phase if at most a twentieth of its middle layers' bonds break, as few are new, and as vectors they lie within 0.28 Å of the crystal's on average. A bond that moves by over 1.2 Å counts as broken.", "known_errors": ["r²SCAN+rVV10's bare surface energies, as means over Wulff shapes, against 17 measured on oxides, nearly all by calorimetry on powders: 28% off on average (our mark is 25%), and 7 are too large in size; the changes between them are 79% off (mark 50%), and 37 of 49 go the right way. This missed our marks. The measurements disagree too: monoclinic ZrO2 has 3.45 J/m² by its heat of solution (Radha et al., 2009), and 1.93 by that of adsorbing water (Drazin and Castro, 2015).", "r²SCAN+rVV10's shifts of the outer atoms, against 18 from diffraction on TiO2, Al2O3, MgO and ZnO: 64% off on average (our mark is 40%), and 12 are too large in size; 16 of 18 have the right sign. This missed our marks.", "The crystals' ionisation energies in HSE06, one-shot or self-consistent, against 9 from photoemission on oxides and GaN: 7% off on average (our mark is 10%), and 3 are too large in size; the changes between them are 71% off (mark 50%), and 24 of 27 go the right way. This missed our marks.", "A search with twice the effort, from another seed, found a lower form, by over 0.02 J/m², in 0 of 40 bare films that keep their phase. The largest gain was 0.00 J/m², or 0% of their mean surface energy.", "The records give the forms so found, but a film with no such start may have missed as much.", "In PBEsol, Quantum ESPRESSO's energies for each area differ from VASP's by 1.1% on average, in 82 of our bare films.", "On average over the 27 of our bare ZnO films that had both, one-shot HSE06 differs from self-consistent HSE06 by 0.4% in the energy for each area, +0.32 eV (+5.0%) in the ionisation energy and +0.09 eV (+3.4%) in the gap."], "thickness_at_the_crystal's_density_nm": 2.22, "r²SCAN+rVV10_phase": "Of the 30 bonds that its middle has as cut, it has broken 0, and it has made 0 new. As vectors they lie 0.01 Å from the crystal's. The coordination there is 4.4. So it keeps its phase.", "energies": {"about": "The film's energy over that of its crystal, for the area of its two faces, so it's their mean.", "surface_energy_J_per_m2": {"r²SCAN+rVV10": 0.735, "r²SCAN": 0.536, "PBEsol": 0.466, "LDA": 0.647, "one-shot HSE06": 0.378, "spread_as_percent_of_the_main_value": 49}, "the_compound's_usual_phase": "wurtzite (P6₃mc)", "the_film's_energy_over_that_phase's_crystal_meV_per_cation": {"r²SCAN+rVV10": 199.7, "r²SCAN": 186.1, "PBEsol": 181.6, "LDA": 205.4, "one-shot HSE06": 177.9}, "its_own_crystal's_part_of_that_meV_per_cation": {"r²SCAN+rVV10": 106.9, "r²SCAN": 118.4, "PBEsol": 122.7, "LDA": 123.7, "one-shot HSE06": 130.2}}, "r²SCAN+rVV10_stress": {"about": "The film's stress beyond its crystal's, as the mean of its two faces. It's positive where a face would shrink, and x is along the cell's first axis.", "surface_stress_N_per_m": {"xx": 2.72, "yy": 2.69, "xy": 0.01}}, "levels_eV": {"the_top's_vacuum_over_the_bottom's": {"r²SCAN+rVV10": 0.0, "r²SCAN": 0.0, "PBEsol": 0.0, "LDA": 0.0}, "about_the_edges": "Against the vacuum beside each face. The film's own edges are its last filled and first empty levels, wherever in the film they lie. The crystal's edges are those of the bulk, placed by the mean potential at the middle layers' cations, so they leave out surface states and confinement.", "the_film's_own_edges": {"r²SCAN+rVV10": {"top": {"ionisation_energy": 5.76, "electron_affinity": 4.2}, "bottom": {"ionisation_energy": 5.76, "electron_affinity": 4.2}, "gap": 1.57}, "one-shot HSE06": {"top": {"ionisation_energy": 6.79, "electron_affinity": 3.88}, "bottom": {"ionisation_energy": 6.79, "electron_affinity": 3.88}, "gap": 2.91}}, "the_crystal's_edges": {"r²SCAN+rVV10": {"top": {"ionisation_energy": 5.7, "electron_affinity": 4.28}, "bottom": {"ionisation_energy": 5.7, "electron_affinity": 4.28}, "gap": 1.41}, "one-shot HSE06": {"top": {"ionisation_energy": 6.69, "electron_affinity": 3.96}, "bottom": {"ionisation_energy": 6.69, "electron_affinity": 3.96}, "gap": 2.74}}}, "r²SCAN+rVV10_structure": {"about": "Coordinations are Hoppe's effective ones, with their weighted bond lengths. An anion's charge is Bader's, with its hydrogens'. A face's anions are those down to 1.2 Å under its outer layer of cations.", "space_group_within_0.05_A": "C2", "its_cut_leaves_two_like_faces": true, "the_crystal": {"coordination": 4.4, "bond_A": 2.027, "bader_charge_e": 1.29, "anions": ["2 O on 5 cations at 2.07 Å, -1.29 e"]}, "layers_of_cations_from_the_top": {"coordination": [3.7, 4.4, 4.5, 4.4, 4.5, 4.5, 4.4, 4.5, 4.4, 3.7], "bond_A": [2.002, 2.027, 2.027, 2.027, 2.027, 2.027, 2.027, 2.027, 2.027, 2.002], "bader_charge_e": [1.27, 1.29, 1.29, 1.29, 1.29, 1.29, 1.29, 1.29, 1.29, 1.27]}, "spacings_between_them_A": [2.175, 2.232, 2.218, 2.22, 2.219, 2.22, 2.218, 2.233, 2.175], "their_changes_from_the_crystal's_percent": [-2.2, 0.4, -0.2, -0.2, -0.2, -0.1, -0.2, 0.4, -2.2], "each_face's_anions_and_any_foreign_ones_inside": {"top": ["1 O on 4 cations at 2.04 Å, -1.26 e"], "bottom": ["1 O on 4 cations at 2.04 Å, -1.26 e"]}, "cell_A": [[3.418, 0.0, 0.0], [1.709, 2.96, 0.0], [0.0, 0.0, 34.0]], "fractional_positions": {"O": "0.3195 0.3397 0.7944; 0.6552 0.6727 0.7284; 0.3257 0.3398 0.6633; 0.6612 0.6745 0.5979; 0.3310 0.3404 0.5327; 0.6684 0.6707 0.4674; 0.3382 0.3324 0.4021; 0.6724 0.6623 0.3367; 0.3392 0.3279 0.2716; 0.6716 0.6599 0.2056", "Zn": "0.6525 0.6732 0.7928; 0.3218 0.3394 0.7288; 0.6591 0.6732 0.6632; 0.3277 0.3413 0.5979; 0.6642 0.6738 0.5327; 0.3352 0.3374 0.4674; 0.6717 0.6656 0.4021; 0.3391 0.3287 0.3368; 0.6725 0.6613 0.2712; 0.3381 0.3264 0.2072"}}, "run_times": ["a crystal's r²SCAN+rVV10 relaxation in VASP, with steps from PET-MAD, 2 runs (4 atoms): 283 to 322 s each on 8 vCPUs (AMD EPYC).", "a search of the faces with the learned potential PET-MAD, 2 runs (20 atoms): 58 to 65 s each on 16 vCPUs (AMD EPYC, Intel Xeon).", "a film's r²SCAN+rVV10 relaxation in VASP, with steps from PET-MAD (20 atoms): 1,814 s on 16 vCPUs (AMD EPYC).", "a film's single points in VASP, in r²SCAN+rVV10, r²SCAN, PBEsol and the LDA, with Bader's charges by critic2 (20 atoms): 513 s on 16 vCPUs (AMD EPYC).", "a film's one-shot HSE06 single point in VASP, after one in r²SCAN+rVV10 (20 atoms): 1,371 s on 16 vCPUs (AMD EPYC).", "a crystal's single points in VASP, in r²SCAN+rVV10, r²SCAN, PBEsol and the LDA, with Bader's charges by critic2, 3 runs (4 atoms): 138 to 258 s each on 8 vCPUs (AMD EPYC, Intel Xeon).", "a crystal's one-shot HSE06 single point in VASP, after one in r²SCAN+rVV10, 3 runs (4 atoms): 210 to 370 s each on 8 vCPUs (AMD EPYC, Intel Xeon)."]}